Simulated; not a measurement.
{"formula": "Bi2O3", "space_group": "P2_1/c", "property": "relaxed structure and ground state", "method": {"name": "r²SCANh", "program": "dft", "in_general": "The crystal is relaxed with density functional theory in a plane-wave PAW code, using r²SCANh, a hybrid of r²SCAN with a tenth of exact exchange, with spin. DFT starts from a learned potential's guess (PET-MAD or PET-OMat) where that lies near the starting structure, and from the starting structure too where the guess goes far. A few collinear magnetic orders are tried wherever a moment survives, and the relaxation keeps the starting symmetry unless such an order lowers it. All this is at 0 K, for perfectly ordered crystals, without zero-point energy, spin–orbit coupling, a Hubbard U or long-range dispersion forces. Here r²SCAN relaxes each crystal first and searches its magnetic orders. r²SCANh then relaxes it again on a coarser k-mesh, and its energy is corrected to the usual mesh by the change that r²SCAN shows between the two. That leaves an error of about 2 meV per atom in an insulator, and up to 20 in a metal. Where both functionals give a crystal no moments and a gap of over 0.15 eV, and r²SCAN shows that the coarser mesh displaces its structure, that is corrected in the same way.", "caveats": ["Spin–orbit coupling, which is left out, may narrow this gap. In our tests on 266 insulators with bismuth, pooled over methods from PBE and r²SCAN to hybrids and G₀W₀, it took 0.45 eV off the gap in the median, and up to 1.7."]}, "structure": {"cell": {"a": 5.843, "b": 8.248, "c": 7.518, "beta": 113.07}, "sites": [["Bi", "4e", 0.0243, 0.1806, 0.3609], ["Bi", "4e", 0.4583, 0.5412, 0.7229], ["O", "4e", 0.2333, 0.527, 0.9926], ["O", "4e", 0.265, 0.5469, 0.3719], ["O", "4e", 0.2769, 0.1934, 0.2091]], "relaxed_in": "r²SCANh", "starting_structure": "a measured one from the Crystallography Open Database", "before_relaxation": {"space_group": "P2_1/c", "cell": {"a": 5.844, "b": 8.157, "c": 7.503, "beta": 112.97}, "sites": [["Bi", "4e", 0.0227, 0.1837, 0.3615], ["Bi", "4e", 0.4599, 0.5426, 0.7238], ["O", "4e", 0.232, 0.5283, 0.9894], ["O", "4e", 0.2649, 0.5477, 0.3728], ["O", "4e", 0.2771, 0.1957, 0.2074]]}}, "values": {"volume_Å3_per_atom": 16.67, "density_g_per_cm3": 9.29, "formation_energy_eV_per_atom": -1.239, "band_gap_eV": 3.47, "least_direct_gap_eV": 3.66, "magnetic_order": "none"}, "measured": ["Measured at an unlisted temperature: a = 5.844 Å, b = 8.157 Å, c = 7.503 Å and β = 112.97° (Ivanov et al., Powder Diffraction 16, 227, 2001; COD 1526458). The relaxed volume is 1.2% larger. In the measured cell, the relaxed fractional coordinates put every atom within 0.03 Å of its measured place."], "notes_on_the_results": {"notes": ["Relaxed Bi₂O₃: space group P2_1/c, 20 atoms in the primitive cell, 16.67 Å³ per atom, 9.29 g/cm³", "Neighbours: Bi1 has 5 O (3 at 2.11 to 2.19 and 2 at 2.53 to 2.66 Å). Bi2 has 6 O at 2.13 to 2.82 Å. O1 has 4 Bi at 2.11 to 2.82 Å. O2 has 3 Bi (1 at 2.13, 1 at 2.19 and 1 at 2.43 Å). O3 has 4 Bi (2 at 2.19, 1 at 2.61 and 1 at 2.66 Å, the nearest two 110° apart). The shortest Bi–Bi distance is 3.50 Å.", "The strongest bonds, judged by their lengths, form a three-dimensional network, which would be layers without the Bi–O bonds of 2.61 Å or more.", "Formation energy: −1.239 eV per atom, from rhombohedral Bi (space group R-3m) and O₂ molecules.", "Magnetism: no moments.", "r²SCAN had relaxed the crystal to 16.70 Å³ per atom.", "Band gap (r²SCANh): 3.47 eV, indirect, from a point near k = (0.15, 0, −0.53) to a point near k = (0, 0.08, 0). The least direct gap is 3.66 eV, at a point near k = (0.26, 0.01, 0.27). Spin–orbit coupling, which is left out, may narrow this gap. In our tests on 266 insulators with bismuth, pooled over methods from PBE and r²SCAN to hybrids and G₀W₀, it took 0.45 eV off the gap in the median, and up to 1.7. On this structure r²SCAN's gap is 2.85 eV, and its least direct gap is 3.03 eV. Here k is in the reciprocal axes of the conventional cell."]}, "run_times": {"this_calculation": ["r²SCAN single point, 2 runs (20 atoms): 7 s (20 k-points) and 64 s (36 k-points, spin-polarised) on 4 vCPUs.", "r²SCAN single point, 2 runs (20 atoms, 120 k-points): 9 to 13 s each on 16 vCPUs (Intel Xeon).", "r²SCAN relaxation (20 atoms, 36 k-points, 8 steps): 26 s on 16 vCPUs (Intel Xeon).", "r²SCANh relaxation (20 atoms, 20 k-points, 7 steps): 5.3 min on 16 vCPUs (AMD EPYC).", "r²SCAN single point with band energies, 3 runs (20 atoms, 36 k-points): from 7 s (bands at 41 k-points) to 12 s (bands at 89 k-points) on 16 vCPUs (AMD EPYC), summing to 28 s.", "r²SCAN single point with band energies (20 atoms, 36 k-points, bands at 15 k-points): 12 s on 4 vCPUs (AMD EPYC).", "r²SCANh single point with band energies (20 atoms, 36 k-points, bands at 6 k-points): 5.2 min on 16 vCPUs (Intel Xeon).", "Together these used 3.2 vCPU-hours."]}}